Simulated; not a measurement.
{"formula": "Ba7Ru4O15Cl2", "space_group": "R-3m", "property": "electric field gradients and quadrupole couplings", "method": {"name": "r²SCAN", "program": "dft", "known_error": "In our tests on 74 crystals, none a known magnet or with a U, 83 quadrupole couplings lay typically 10% from the measured ones, but small ones can be far off, and in four salts with nearly degenerate d orbitals Fe's Mössbauer splittings were mostly 1.6 to 3 times too large."}, "notes": ["The gradients are for atoms at rest. Vzz is the tensor's principal value of largest size. A coupling is the size of eQVzz/h, for the isotope's tabulated quadrupole moment Q (Stone, IAEA, INDC(NDS)-0833, 2021). A site's number counts its element's sites in the structure's order.", "The gradients are those of the magnetic state, whose order, uneven filling of the orbitals or slight distortion can give a site a gradient or an asymmetry that the structure's symmetry forbids. Where it makes a site's atoms differ, the largest is given. An NQR line leaves out the hyperfine field of that order, which would split it.", "The remaining notes are on the crystal's structure and ground state.", "Without a U, r²SCAN can turn an insulating oxide or halide with moments into a metal.", "r²SCAN can give a metal moments that are too large, or that the real one lacks, and can choose the wrong order."], "caution": "The crystal's structure or ground state is in some doubt; see the notes after the results.", "values": {"sites": {"Ba1": {"Vzz_1e21_V_per_m2": 4.73, "asymmetry": 0.0, "isotope": "137Ba", "quadrupole_coupling_size_MHz": 27.0, "highest_NQR_line_MHz": 13.5}, "Ba2": {"Vzz_1e21_V_per_m2": 1.14, "asymmetry": 0.0, "isotope": "137Ba", "quadrupole_coupling_size_MHz": 6.52, "highest_NQR_line_MHz": 3.26}, "Ba3": {"Vzz_1e21_V_per_m2": -14.6, "asymmetry": 0.0, "isotope": "137Ba", "quadrupole_coupling_size_MHz": 83.5, "highest_NQR_line_MHz": 41.8}, "Ba4": {"Vzz_1e21_V_per_m2": 0.48, "asymmetry": 0.0, "isotope": "137Ba", "quadrupole_coupling_size_MHz": 2.75, "highest_NQR_line_MHz": 1.37}, "Ru1": {"Vzz_1e21_V_per_m2": -0.11, "asymmetry": 0.0, "isotope": "101Ru", "quadrupole_coupling_size_MHz": 1.25, "highest_NQR_line_MHz": 0.375}, "Ru2": {"Vzz_1e21_V_per_m2": -1.08, "asymmetry": 0.0, "isotope": "101Ru", "quadrupole_coupling_size_MHz": 12.0, "highest_NQR_line_MHz": 3.6}, "O1": {"Vzz_1e21_V_per_m2": 8.26, "asymmetry": 0.08, "isotope": "17O", "quadrupole_coupling_size_MHz": 5.11, "highest_NQR_line_MHz": 1.53}, "O2": {"Vzz_1e21_V_per_m2": -6.61, "asymmetry": 0.41, "isotope": "17O", "quadrupole_coupling_size_MHz": 4.09, "highest_NQR_line_MHz": 1.19}, "O3": {"Vzz_1e21_V_per_m2": 6.22, "asymmetry": 0.32, "isotope": "17O", "quadrupole_coupling_size_MHz": 3.85, "highest_NQR_line_MHz": 1.13}, "Cl": {"Vzz_1e21_V_per_m2": -0.4, "asymmetry": 0.0, "Vzz_axis": "along c (towards a neighbouring Ba)", "isotope": "35Cl", "quadrupole_coupling_size_MHz": 0.797, "highest_NQR_line_MHz": 0.398}}}, "structure": {"cell": {"a": 5.807, "c": 51.894}, "sites": [["Ba", "3a", 0, 0, 0], ["Ba", "6c", 0, 0, 0.0833], ["Ba", "6c", 0, 0, 0.2064], ["Ba", "6c", 0, 0, 0.2866], ["Ru", "6c", 0, 0, 0.3539], ["Ru", "6c", 0, 0, 0.4061], ["O", "9e", 0.5, 0, 0], ["O", "18h", 0.1515, 0.8485, 0.6212], ["O", "18h", 0.1604, 0.8396, 0.4245], ["Cl", "6c", 0, 0, 0.1441]], "relaxed_in": "r²SCAN", "starting_structure": "a measured one from the Crystallography Open Database"}, "ground_state": {"method": "r²SCAN", "program": "dft", "energy_above_hull_meV_per_atom": 0, "magnetic_order": "ferrimagnetic", "kind_of_order_is_decided_in_this_method": false}, "notes_on_the_results": {"notes": ["By Löwdin's projections, Cl's p orbital along the axis of Vzz holds 1.83 electrons, and the two across it 1.86 each on average. These counts move charge from anions to cations, so they compare only between sites with like neighbours, and to about 0.03 electron. In our tests an imbalance of under 0.2 electron followed the gradient poorly.", "At Ba1, Ba2, Ba3, Ba4, Ru1, Ru2, O1, O2 and O3, a coarser mesh of k-points may change the gradient by up to a quarter, or by 0.04 × 10²¹ V/m² where it is small.", "The remaining notes are on the crystal's structure and ground state.", "The magnetic order is undecided, since the lowest states are too close to rank with confidence.", "The Ru ions lie on a symmetry axis and, by a rough count from the net moment, may have their d level partly filled, and no run started from a Jahn–Teller distortion that alternates from ion to ion. So r²SCAN could have missed a gap that needs such a distortion, or an order of the orbitals or charges.", "The ground state leaves out spin–orbit coupling, which is strong on Ru, and can change or remove the moments, and with them the order and any gap."]}, "run_times": {"this_property": ["r²SCAN single point with electric field gradients, 2 runs (28 atoms, spin-polarised): 35 s (98 k-points) and 57 s (196 k-points) on 16 vCPUs (AMD EPYC).", "r²SCAN single point (28 atoms, 200 k-points, spin-polarised): 70 s on 16 vCPUs (AMD EPYC).", "Together these used 43 vCPU-minutes."]}}